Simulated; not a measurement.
{"formula": "K2CaUSe4", "space_group": "P2/m", "property": "refractive index and optical absorption", "method": {"name": "r²SCAN+rVV10 by independent particles, moved to HSE06's gap, without excitons, local fields, phonons or spin–orbit coupling", "program": "dft", "known_error": "We have no test on magnets, and in our tests on 54 other crystals with direct gaps over 1.2 eV, it missed the refractive index measured below the gap by 3% on average."}, "notes": ["Spin–orbit coupling, which is left out, splits a partly filled f shell, and may change the gap and this spectrum markedly.", "The onsets share the error of HSE06's gap. We have no test on such magnets, and in our tests on four magnetic dioxides of actinides HSE06 missed the measured gap by 0.3 eV on average.", "Coordinates of k are in the reciprocal axes of the conventional cell.", "The remaining notes are on the crystal's structure and ground state.", "A partly filled 5f shell has several states in r²SCAN, and a calculation can end in one that is up to 0.1 eV per atom above the lowest, with another gap and another ranking of the magnetic orders.", "The ground state's moments on uranium are the spins alone, without the orbital moments that spin–orbit coupling brings. The real moments on uranium, and their order, may be quite different, or they may vanish.", "r²SCAN puts the filled 5f levels of uranium too high and the empty ones too low, so the real gap may be much wider than r²SCAN's.", "r²SCAN+rVV10 can choose the wrong magnetic order, or give one to a crystal that really has none."], "caution": "Some of these results are doubtful; see the notes after them.", "structure": {"cell": {"a": 7.312, "b": 4.288, "c": 7.896, "beta": 107.97}, "sites": [["K", "1a", 0, 0, 0], ["K", "1e", 0.5, 0.5, 0], ["Ca", "1f", 0, 0.5, 0.5], ["U", "1g", 0.5, 0, 0.5], ["Se", "2m", 0.2508, 0, 0.7076], ["Se", "2n", 0.2722, 0.5, 0.2911]], "relaxed_in": "r²SCAN+rVV10", "starting_structure": "a calculated one from the Alexandria database"}, "values": {"refractive_index_at_long_wavelengths": 2.13, "electronic_permittivity": 4.54, "refractive_index_at_589_nm": 2.23, "refractive_index_at_589_nm_by_polarisation": {"at 39° from c": 2.11, "at 21° from a": 2.26, "along b": 2.32}, "birefringence_at_long_wavelengths": 0.147, "birefringence_at_589_nm": 0.21, "abbe_number": null, "onset_of_direct_absorption_at_1_per_μm_eV": 2.81, "onset_above_band_gap_eV": 0.57, "onset_of_direct_absorption_at_10_per_μm_eV": 3.32, "direct_absorption_at_589_nm_per_μm": 0, "efficiency_of_an_ideal_solar_cell_0.5_μm_thick_by_direct_absorption_percent": 5.4}, "ground_state": {"method": "r²SCAN+rVV10", "program": "dft", "energy_above_hull_meV_per_atom": 0, "magnetic_order": "ferromagnetic", "kind_of_order_is_decided_in_this_method": false}, "notes_on_the_results": {"notes": ["Every transition is moved up by 1.82 eV, which makes the least direct gap 2.51 eV, as in HSE06. The band gap in HSE06 is 2.24 eV, and without phonons nothing is absorbed between the two.", "The transition across r²SCAN+rVV10's least direct gap, at the zone-boundary point k = (0.5, 0, −0.5), is forbidden or nearly so: its Kane energy 2|p|²/m is under 0.01 eV. The first transition at that point whose mean Kane energy is 1 eV or more lies 2.65 eV higher.", "Direct absorption that is under 1 per μm, but can still matter in a thick piece, begins at the least direct gap of 2.51 eV.", "Some polarisation reaches 1 per μm at 2.78 eV, and at 3.01 eV all of them do, a spread of 0.23 eV. The first polarisation lies along b and the last nearly perpendicular to the ab plane, 90° apart. In between, the strongest absorption falls back to 1.6 per μm, at 2.94 eV.", "Up to 10 eV, the mean ε₂, smoothed by 0.1 eV, has peaks of 1.7 at 3.4 eV, 5.4 at 6.4 eV and 6.4 at 9.0 eV.", "The mean index rises by 0.0961 from 656 to 486 nm, for an Abbe number of 12.8, which doesn't count, since the crystal absorbs at or near those wavelengths.", "Sunlight (AM1.5G) offers 9.9 mA/cm² above the band gap of 2.24 eV, of which a film 500 nm thick on a mirror, with no reflection at its front, absorbs 3.1 by direct transitions. With only the radiative loss of a perfect absorber with that gap, a film's efficiency would be 5.4%. That is as uncertain as the absorption near the edge.", "The shift exceeds the gap that it corrects, so the strength of the absorption near the edge is uncertain. Where that absorption is strong, the index is uncertain too, even at long wavelengths. In a magnet one shift for all transitions is crude, and those within an ion's own shell, which colour many such crystals, are missing. With uranium, spin–orbit coupling could lower the edge by anything from almost nothing to about 1.2 eV, and no value from this spectrum is corrected for that. If p, d or f levels of uranium form a band edge, spin–orbit coupling mixes them, which can brighten a weak or forbidden transition, though not one that parity forbids, and can shrink the spread between polarisations. r²SCAN+rVV10 misplaces the f levels of uranium, so the transitions from or to them are unreliable.", "The remaining notes are on the crystal's structure and ground state.", "The magnetic order is undecided, since the states that were compared may fill their orbitals differently.", "The gap depends on the magnetic order: on the k-points of the final runs in r²SCAN+rVV10, an order with opposed spins at +11.6 meV per U has a gap about 0.3 eV wider than the given order's."]}, "run_times": {"this_property": ["HSE06 single point with band energies, 2 runs (8 atoms, 45 k-points, bands at 8 k-points, spin-polarised): 5.4 to 14 min each on 16 vCPUs (Intel Xeon).", "PBEsol+U single point, 2 runs (8 atoms, 12 k-points, spin-polarised): 12 to 91 s each on 4 vCPUs (Intel Xeon).", "PBEsol+U search for the lowest filling of the orbitals (8 atoms, 12 k-points, spin-polarised, light settings): 4.0 min on 4 vCPUs (Intel Xeon).", "r²SCAN+rVV10 single point with independent-particle optics, 2 runs (8 atoms, 180 k-points, spin-polarised): 3.1 min (1 k-point for the optics, 31 empty bands) and 10 min (59 empty bands, k·p interpolation between the k-points) on 16 vCPUs (Intel Xeon).", "Together these used 9.2 vCPU-hours."]}}